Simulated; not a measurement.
{"formula": "KHF2", "space_group": "I4/mcm", "property": "point defect", "of": {"defect": "K vacancy"}, "method": {"name": "r²SCAN supercell at one k-point, searched from several starting structures in PBEsol, corrected for its size, and set against HSE06's band edges", "program": "VASP 6.6.1, with our DFT code for the band edges and the permittivity, and pydefect 0.10.1 for the correction", "known_error": "This sort of defect wasn't checked systematically, but donors' levels deeper than 0.1 eV were 0.4 eV from measured ones on average, and anion vacancies' 0.6 eV, and localised holes were up to 0.8 eV too deep; formation energies were 0.5 eV off for Schottky and Frenkel pairs, nearly all in halides, and a like calculation of neutral oxygen vacancies was 0.8 eV off."}, "notes": ["Charges from +1 to −1 were calculated, in a supercell of 64 atoms whose images lie 10.4 Å apart. There, at one mean-value k-point, away from Γ, VASP relaxed five defect structures with PBEsol, and then, with r²SCAN, the best at each charge that the defect held. A relaxation stops, often at its first step in the second functional, once it is predicted to gain under 4 meV more in the first or 8 meV in the second, and that gain is counted. One that runs out of steps may have up to 50 meV left. The size correction (after Kumagai and Oba) uses a static permittivity of 4.5 to 6.9 by axis.", "The remaining notes are on the crystal's structure and ground state.", "The gap of a halide in r²SCAN is typically 25 to 35% too narrow, by our tests."], "caution": "Some of these results are doubtful; see the notes after them.", "structure": {"cell": {"a": 5.615, "c": 6.731}, "sites": [["K", "4a", 0, 0, 0.25], ["H", "4d", 0, 0.5, 0], ["F", "8h", 0.1434, 0.6434, 0]], "relaxed_in": "r²SCAN", "starting_structure": "a measured one from the Crystallography Open Database"}, "values": {"host_band_gap_eV": 9.4, "stable_charges": [0, -1], "further_charges_may_be_stable": true, "transition_levels": [{"charges": "0/-1", "above_valence_band_eV": 3.03, "below_conduction_band_eV": 6.37, "kind": "hole localised at the defect"}], "formation_energy_with_fermi_level_at_valence_band_top_eV": {"0": 0.73, "-1": 3.77}, "formation_energy_with_fermi_level_in_mid_gap_eV": -0.93, "growth_for_these_energies": {"favours_the_defect": "most", "chemical_potentials_from_elements_at_0_K_eV": {"K": -5.12}, "in_equilibrium_with": ["F₂ gas at 1000 K and 1 bar", "solid KH₂F₃ (structure by analogy)"]}, "opposite_growth": {"chemical_potentials_from_elements_at_0_K_eV": {"K": -2.71}, "in_equilibrium_with": ["H₂ gas at 1000 K and 1 bar", "solid KF from the Materials Project"], "adds_to_formation_energy_eV": 2.41}, "unpaired_electrons": {"0": 1, "-1": 0}, "capture_of_a_carrier": {"charge_before": 0, "captures": "electron", "zero_phonon_line_eV": 6.37, "relaxation_energy_eV": 3.75, "mean_phonon_energy_meV": null, "huang_rhys_factor": null, "classical_barrier_to_nonradiative_capture_eV": null, "emission_peak_if_radiative_eV": 2.62, "emission_width_at_300_K_eV": 1.6}}, "ground_state": {"method": "r²SCAN", "program": "our DFT code", "energy_above_hull_meV_per_atom": 0, "magnetic_order": "none"}, "notes_on_the_results": {"notes": ["Aligned by the mean electrostatic potential, HSE06's valence-band top lies 1.09 eV below r²SCAN's, and its conduction-band bottom 0.31 eV above r²SCAN's, whose gap is 7.99 eV with the supercell's settings. Unless it is said below, a deep level stays put while those edges move, so its depth changes by that edge's shift.", "At the level (0/−1) the hole is localised on a pair of F that were 3.20 Å apart. Its energy is taken from the orbital that it empties, in the distorted cell with that orbital filled, since r²SCAN would spread it out, and moves with the valence-band top from r²SCAN to HSE06. It isn't known whether the defect can turn positive, since no starting structure put a second hole into the first one's distortion.", "At a charge of −1, its 8 nearest F (at first 2.74 Å away) move about 0.15 Å outwards, and its 8 nearest H (at first 3.27 Å away) move about 0.05 Å outwards. At a charge of 0 the defect has the localised hole. It is shared by two F, which close from 3.20 to 1.97 Å and hold 66% and 31% of its orbital. Two other bonds of 1.10 Å, each between one F and one H, lengthen by between 0.21 and 0.28 Å.", "At a charge of 0 the defect can capture an electron from the conduction-band bottom, which frees 6.37 eV. The atoms then rearrange, by 8.5 amu^½ Å in mass-weighted distance, and give 3.75 eV to phonons, so the emission peaks at 2.62 eV. Of that relaxation, 0.75 eV is the correction for the cell's size, mostly for the ions' polarisation beyond it. The motion and its forces are only those within the cell. An atom moves by 1.5 Å or more, so that distance is too long if a like site lies nearer. By the forces that set off that motion, the phonons' mean energy is 121 meV, and so the Huang–Rhys factor is 31. That makes the band 1.59 eV wide at half its height in the cold, and 1.60 eV at 300 K. The two states' parabolas cross 0.46 eV up, which is the classical barrier to capture without light. Any error in HSE06's gap passes into these energies. One pair of parabolas doesn't describe so long a move, so the phonons' energy, the Huang–Rhys factor and the barrier can't be trusted. In our tests in GaN, this method's emission peaks were 0.15 to 0.9 eV too low.", "By this method a hole also traps itself in the perfect crystal, by 2.24 eV, so no more than the rest of its depth binds it to the defect.", "F₂ and H₂ are taken as no richer than at 1000 K and 1 bar, and all else is at 0 K. With the Fermi level less than 5.63 eV below the conduction-band bottom its energy is below zero, so it would form until it had pushed the Fermi level back.", "HSE06 often makes so wide a gap too narrow, by a few tenths of an eV or, in the widest, by over 2 eV, so levels may lie further from one edge or both than is given, and one just inside the true gap may be missed. The edges' error also passes into the formation energies of charged states, and of those with a shallow or localised carrier."]}, "run_times": {"this_property": ["Our DFT code, r²SCAN single point (8 atoms, 5×5×5 k-mesh): 5 s on 4 vCPUs (AMD EPYC).", "Our DFT code, HSE06 single point with band energies, 2 runs (8 atoms, 75 k-points): 11 s (bands at 1 k-point) and 13 s (bands at 2 k-points) on 16 vCPUs (AMD EPYC).", "Our DFT code, r²SCAN single point with band energies (8 atoms, 6×6×6 k-mesh, bands at 4 k-points): 6 s on 4 vCPUs (AMD EPYC).", "Our DFT code, r²SCAN DFPT Γ-point phonons, permittivity and Born charges with their ground state (8 atoms, 5×5×5 k-mesh, further k-points of its own for the field's response): 14 s on 16 vCPUs (AMD EPYC).", "pydefect, finite-size charge corrections, 8 runs: 2 to 3 s each on 4 vCPUs (AMD EPYC), summing to 19 s.", "Its runs, timed or not, include those on the perfect crystal, and any on an element, but not those behind its hull of competing phases."]}}